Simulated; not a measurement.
{"formula": "CoPd3", "space_group": "I4/mmm", "property": "plasma frequency and Fermi velocity", "method": {"name": "r²SCAN", "program": "The DFT code and BoltzTraP2 26.3.1", "known_error": "In our tests on 28 metals, its plasma frequencies missed the measured ones by 13% in the median and were mostly too high, most of all in the magnets Fe and FeSn, at 1.7 and 2.6 times the measured."}, "notes": ["BoltzTraP2 interpolated the bands from 1066 irreducible k-points. The sums over the Fermi surface are at 300 K, without spin–orbit coupling. The plasma frequency is Drude's, unscreened. All electrons are taken to have one mean free path λ, which isn't calculated. Correlations that make electrons heavier are left out.", "These are the figures of the magnetic order that is given, and can change much with that order.", "The remaining notes are on the crystal's structure and ground state.", "r²SCAN puts the magnetic metals Cr, Fe and Co too low in energy beside many of their compounds, so one that has been made can seem unstable, most of all where that element is among its competing phases.", "r²SCAN can give a metal moments that are too large, or that the real one lacks, and can choose the wrong order."], "caution": "The crystal's structure or ground state is in some doubt; see the notes after the results.", "structure": {"cell": {"a": 3.826, "c": 15.589}, "sites": [["Co", "4e", 0, 0, 0.1263], ["Pd", "4c", 0, 0.5, 0], ["Pd", "4d", 0, 0.5, 0.25], ["Pd", "4e", 0, 0, 0.3757]], "relaxed_in": "r²SCAN", "starting_structure": "a calculated one from the Alexandria database"}, "values": {"plasma_frequency_eV": 5.42, "rms_fermi_velocity_1e5_m_per_s": 3.98, "resistivity_times_mean_free_path_1e-16_ohm_m2": 9.0, "lowest_plasma_frequency_eV": 4.66, "highest_plasma_frequency_eV": 5.76, "resistivity_times_mean_free_path_along_best_axis_1e-16_ohm_m2": 8.05, "resistivity_times_mean_free_path_along_worst_axis_1e-16_ohm_m2": 11.8, "spin_polarisation_of_current_percent": 31}, "ground_state": {"method": "r²SCAN", "program": "dft", "energy_above_hull_meV_per_atom": 37, "magnetic_order": "ferromagnetic"}, "notes_on_the_results": {"notes": ["The plasma frequency is 5.76 eV in the ab plane and 4.66 along c, with a root mean square of 5.42.", "The resistivity times λ is 8.05 × 10⁻¹⁶ Ω m² in the ab plane and 11.8 along c, with a harmonic mean of 9.00.", "The mean plasma frequency is 4.38 eV for the majority spin and 3.19 eV for the minority spin, which add in squares. In these sums the two spins have 0.19 and 0.82 states per eV and atom, with root-mean-square velocities of 7.39 and 2.60 × 10⁵ m/s. With one relaxation time, the current's spin polarisation is 31%, in favour of the majority spin.", "The remaining notes are on the crystal's structure and ground state.", "Another structure of this formula, one from Alexandria in space group P4/mmm, lies 33 meV per atom below the crystal."]}, "run_times": {"this_property": ["r²SCAN single point with band energies, 9 runs (8 atoms, 784 k-points, spin-polarised): from 15 s (bands at 65 k-points) to 30 s (bands at 387 k-points) on 16 vCPUs (AMD EPYC), summing to 3.6 min.", "BoltzTraP2, band interpolation and Boltzmann transport, 4 runs (8 atoms, 18 bands): from 22 s (65 irreducible k-points) to 41 s (1,066 irreducible k-points) on 4 vCPUs (Intel Xeon), summing to 2.2 min.", "Together these used 66 vCPU-minutes."]}}